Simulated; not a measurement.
{"formula": "La2Ti2O7", "space_group": "Cmc2_1", "property": "second-order optical susceptibility", "method": {"name": "r²SCAN perturbation theory to third order, for the electrons at low frequency with the ions held", "program": "The DFT code, with our own scripts for the figures over directions", "known_error": "In our tests on 17 crystals with gaps over 1.5 eV in r²SCAN, a main entry was typically 15% from the one measured with infrared light and at worst 3 times it, in NaNO₂, and small entries were far rougher."}, "notes": ["The response has local fields but no excitons, and keeps r²SCAN's own gap, which is about 3.3 eV on its k-mesh, though a mesh can miss the band edges.", "d is half of χ⁽²⁾, in Voigt's notation with x, y and z along a, b and c. Symmetry, and Kleinman's at low frequency, gives the entries that aren't listed, and all change sign in the inverted crystal.", "A powder's d is Kurtz and Perry's root mean square over orientations, which ignores phase matching. The largest d is a size, without its sign.", "The remaining notes are on the crystal's structure and ground state.", "A real form can lie above another if it is made at high pressure or temperature. DFT can also misrank two forms, as r²SCAN puts rutile above anatase, and hcp Co above bcc.", "In a wide-gap oxide of Ti, V, Nb, Ta, Mo or W, the gap in r²SCAN is typically 0 to 15% below the measured edge of absorption, by our tests."], "caution": "The crystal's structure or ground state is in some doubt; see the notes after the results.", "structure": {"cell": {"a": 3.907, "b": 25.595, "c": 5.585}, "sites": [["La", "4a", 0, 0.0524, 0], ["La", "4a", 0, 0.2021, 0.4172], ["Ti", "4a", 0, 0.337, 0.4585], ["Ti", "4a", 0, 0.4391, 0.9979], ["O", "4a", 0, 0.0497, 0.5286], ["O", "4a", 0, 0.1535, 1.0008], ["O", "4a", 0, 0.2805, 0.6737], ["O", "4a", 0, 0.2977, 0.1939], ["O", "4a", 0, 0.3829, 0.8103], ["O", "4a", 0, 0.4078, 0.3178], ["O", "4a", 0, 0.4889, 0.7387]], "relaxed_in": "r²SCAN", "starting_structure": "a measured one from the Crystallography Open Database"}, "values": {"powder_d_pm_per_V": 6.51, "largest_d_with_pump_and_harmonic_polarised_alike_pm_per_V": 10.8, "light_polarised_for_that_d": "at θ = 40° from z and φ = 0° from x", "d_pm_per_V": {"d33": 9.21, "d31": 7.05, "d32": -1.25}, "refractive_indices_for_light_polarised": {"along a": 2.317, "along b": 2.216, "along c": 2.274}, "miller_ratio_pm_per_V": 0.091}, "ground_state": {"method": "r²SCAN", "program": "dft", "energy_above_hull_meV_per_atom": 6, "magnetic_order": "none"}, "notes_on_the_results": {"notes": ["Miller's ratio is the powder's d over the cube of the mean linear susceptibility. The run bounds its own numerical error at 0.11 pm/V in an entry of d.", "The remaining notes are on the crystal's structure and ground state.", "The crystal lies 6 meV per atom above another structure of this formula, a measured one (COD 1001022) in space group P2_1."]}, "run_times": {"this_property": ["r²SCAN DFPT Raman tensors and χ⁽²⁾ with their ground state (22 atoms, 15 k-points, 120-point k-mesh for the field's response in a reduced basis): 26 min on 16 vCPUs (Intel Xeon)."]}}